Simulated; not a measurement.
{"material": "amorphous La₂O₃", "defect": "In in place of La", "method": "These results are calculated by density functional theory, in the hybrid HSE06 unless a key names another functional. The film is modelled by 6 periodic cells, with no surface, which were chosen from 9 for a low energy and a wide gap. First the learned potential PET-MAD-S 1.6 quenched them from the melt at about 400 K/ps, with springs to keep hot anions from pairing. r²SCAN then aged each by keeping whichever of over 100 local disturbances lowered it, and r²SCAN+rVV10 relaxed it to zero stress. Plain r²SCAN then relaxed its atoms once more. Each site is a random La atom of a cell. The film only relaxes about the defect, and isn't melted or annealed with it, so an impurity that was there during growth may be bonded otherwise. Our plane-wave PAW DFT code relaxed each charge at fixed volume and spin, first in r²SCAN (500 eV) from distorted starts and from the neighbouring charges' structures, and then in HSE06 (450 eV) from the best of those, at Γ. Spin–orbit coupling and zero-point motion are left out. Charged cells have Kumagai and Oba's correction, and vertical levels that of Gake et al., both in our own code, with the film's dielectric constants from perturbation theory in r²SCAN, at Γ in one to three of its cells.", "known_error": "In our tests, mostly on vacancies, H and main-group guests in oxides and nitrides, a site's thermodynamic level in HSE06 moved by 0.05 eV in VASP at the same structures (root mean square), by 0.2 in a cell four times as large, and by 0.2 with 60% more starts, which moved a mean of six sites by 0.1. Most hardly moved, and a few by 1 eV or more. Those starts moved HSE06's vertical levels by 0.4 eV, and formation energies in both HSE06 and r²SCAN by 0.2, apart from two sites in Si₃N₄. Where we compared them, HSE06's gaps of such cells lay from about 1.5 eV under measured ones (SiO₂ and AlN) to about 1 over (Nb₂O₅), so whether a level near an edge is in a real film's gap isn't settled.", "check_against_measurements": "In HSE06, eleven vertical levels in amorphous oxides were 0.9 eV from measured absorption, photoemission and detrapping energies (root mean square), which misses our bar of 0.6, though an absorption also has the attraction that these leave out. The error in a change was 1.2 eV, against 2.1 for predicting none. HSE06's thermodynamic levels in two silicate glasses failed against redox potentials in melts: under 80% of pairs were in order, and changes were worse than predicting none. A melt compensates each charge and these cells don't, and the errors follow the defect's charge, by about 1 eV for each unit.", "definitions": "A level is the Fermi level at which two relaxed charges are equal in energy, whatever barrier lies between them. A vertical level keeps the atoms of its first charge, and has no attraction between electron and hole. Each method's edges are its own highest filled and lowest empty levels of the same cell with nothing added. They can be tail states, and they and the film's own traps can lie on the miscoordinated atoms that a fast quench leaves. U is the level at which a charge gains an electron less that at which it loses one. It is given only at sites where every carrier is on or beside the defect, and the spin on the In changes in both steps with no bond between anions made or broken, so its mean needn't be the difference of the mean levels. A carrier counts as spread if under about half of it lies in a sphere of 15 atoms' volume. So small a cell can't hold a shallow, hydrogen-like state. A state with no unpaired electron is spin-restricted. Each method has its own state of each charge, which is the lowest that it found, except that one with a spread carrier has to be 0.7 eV lower to count, and one with a carrier trapped elsewhere 0.5 eV. Charges that weren't tried can be lower, as the film itself can trap further carriers. A bond is any contact within 0.45 Å of the covalent radii's sum that no third atom bridges at over 80°. Formation energies have the Fermi level at the method's own valence edge, and exchange atoms with tetragonal In and double hcp La. They leave out what the glass itself gained, where undoing the defect shows a gain. If the In held all the change, its formal valence would be the charge plus 3. An atom's spin or share is that in its Voronoi cell.", "charges_tried": ["+1", "0", "−1", "−2"], "site": "5 of 6", "place_angstrom": [2.88, 1.97, 9.9], "bonds_of_the_La_that_was_there_in_r2scan": "O at 2.34, O at 2.39, O at 2.47, O at 2.47, O at 2.53, O at 2.62, O at 3.06 Å", "the_host_cells_atoms_by_number_of_bonds_in_r2scan": {"La": {"5": 8, "6": 17, "7": 15, "8": 2}, "O": {"3": 3, "4": 47, "5": 12, "6": 1}}, "structure_before_relaxing_made_from_the_r2scan_host": {"lattice_angstrom": [[12.421, 0.421, 0.186], [0.425, 12.312, 0.241], [0.185, 0.238, 12.143]], "positions_angstrom": {"La1": [4.16, 7.69, 5.84], "La2": [9.65, 11.9, 9.86], "La3": [10.95, 7.91, 4.19], "La4": [7.41, 8.99, 4.88], "La5": [1.46, 9.87, 4.12], "La6": [0.98, 8.54, 7.6], "La7": [1.62, 6.64, 2.17], "La8": [3.49, 9.17, 10.96], "La9": [10.35, 8.55, 9.67], "La10": [2.48, 11.75, 0.96], "La11": [3.89, 10.97, 7.68], "La12": [0.43, 1.17, 6.45], "La13": [11.09, 0.85, 3.43], "La14": [5.96, 11.67, 10.76], "La15": [8.38, 11.49, 2.75], "La16": [4.83, 6.02, 12.04], "La17": [8.47, 5.75, 6.68], "La18": [6.52, 2.39, 9.13], "La19": [6.88, 8.6, 8.55], "La20": [10.77, 6.17, 0.32], "La21": [4.8, 8.68, 2.32], "La22": [4.47, 5.54, 8.35], "La23": [11.04, 4.44, 4.1], "La24": [4.81, 12.5, 3.65], "La25": [1.34, 4.95, 6.2], "La26": [11.62, 10.38, 1.04], "La27": [1.58, 5.58, 10.2], "La28": [1.01, 11.6, 9.94], "La29": [7.2, 2.44, 3.92], "La30": [7.65, 8.65, 12.23], "La31": [7.83, 6.08, 2.73], "La32": [10.48, 10.85, 6.29], "La33": [9.29, 2.31, 6.63], "La34": [1.57, 3.12, 1.08], "La35": [8.09, 5.39, 10.48], "La36": [11.13, 4.41, 8.86], "La37": [4.08, 2.4, 6.28], "La38": [5.24, 2.47, 0.69], "La39": [7.07, 12.0, 6.69], "La40": [11.02, 2.14, 12.18], "La41": [4.62, 4.96, 3.65], "O42": [3.0, 7.71, 3.79], "O43": [6.21, 4.19, 10.94], "O44": [0.93, 1.55, 11.61], "O45": [8.65, 6.51, 12.48], "O46": [6.22, 6.57, 7.38], "O47": [10.91, 5.13, 6.61], "O48": [0.17, 11.58, 5.33], "O49": [8.94, 6.93, 8.77], "O50": [10.26, 6.12, 2.58], "O51": [5.58, 9.43, 6.55], "O52": [8.47, 3.92, 8.38], "O53": [4.4, 3.28, 8.46], "O54": [2.92, 3.92, 11.28], "O55": [3.86, 4.99, 5.91], "O56": [12.84, 6.0, 4.26], "O57": [6.54, 7.21, 10.6], "O58": [2.16, 9.82, 9.03], "O59": [6.74, 2.1, 6.32], "O60": [6.37, 0.97, 2.03], "O61": [1.81, 2.81, 5.64], "O62": [5.86, 7.16, 4.21], "O63": [1.36, 10.24, 11.85], "O64": [5.23, 9.75, 0.22], "O65": [5.13, 9.86, 9.39], "O66": [8.86, 0.67, 4.42], "O67": [4.46, 12.48, 5.9], "O68": [12.52, 8.84, 2.68], "O69": [11.47, 10.37, 8.65], "O70": [3.43, 11.86, 10.85], "O71": [0.65, 5.27, 0.39], "O72": [5.96, 6.87, 1.39], "O73": [3.56, 6.82, 10.21], "O74": [2.58, 9.47, 6.21], "O75": [9.76, 10.01, 4.17], "O76": [1.96, 0.55, 8.1], "O77": [4.83, 2.62, 4.08], "O78": [1.05, 4.01, 8.54], "O79": [11.15, 2.11, 8.19], "O80": [6.52, 4.14, 2.39], "O81": [6.75, 11.35, 4.43], "O82": [8.04, 13.15, 10.68], "O83": [10.39, 4.28, 11.19], "O84": [0.61, 11.32, 2.32], "O85": [4.95, 1.61, 10.93], "O86": [12.11, 9.07, 5.85], "O87": [11.63, 2.87, 2.13], "O88": [8.2, 9.97, 10.22], "O89": [8.64, 4.17, 4.69], "O90": [7.45, 9.22, 2.36], "O91": [10.29, 12.47, 1.75], "O92": [10.29, 8.6, -0.15], "O93": [3.28, 4.7, 1.86], "O94": [2.38, 6.64, 7.57], "O95": [11.16, 2.42, 5.19], "O96": [3.21, 1.4, 1.52], "O97": [11.44, 12.35, 11.29], "O98": [5.79, 12.6, 8.54], "O99": [9.22, 12.53, 7.67], "O100": [3.27, 7.61, 0.82], "O101": [3.46, 10.71, 2.91], "O102": [8.82, 7.14, 4.86], "O103": [11.84, 6.82, 9.96], "O104": [8.43, 9.8, 6.94], "In105": [2.88, 1.97, 9.9]}}, "gap_in_hse06_ev": 4.7, "gap_in_r2scan_ev": 3.69, "levels": [{"charges": "+1/0", "above_valence_edge_in_hse06_ev": 0.21, "below_conduction_edge_in_hse06_ev": 4.49, "above_valence_edge_in_r2scan_ev": -0.38, "notes_on_hse06": ["Here the spin changes on the atoms beside the In, and hardly on the In itself."]}, {"charges": "0/−1", "above_valence_edge_in_hse06_ev": 3.8, "below_conduction_edge_in_hse06_ev": 0.9, "above_valence_edge_in_r2scan_ev": 3.02, "notes_on_hse06": ["Here a carrier lies mainly on the film's atoms beyond the defect's first neighbours at charge −1, in a trap that the film has anyway or that the defect made."]}, {"charges": "−1/−2", "above_valence_edge_in_hse06_ev": 3.61, "below_conduction_edge_in_hse06_ev": 1.08, "above_valence_edge_in_r2scan_ev": 2.99, "notes_on_hse06": ["Here a carrier lies mainly on the film's atoms beyond the defect's first neighbours at charge −1, in a trap that the film has anyway or that the defect made."]}, {"charges": "0/−2", "above_valence_edge_in_hse06_ev": 3.7, "below_conduction_edge_in_hse06_ev": 0.99, "above_valence_edge_in_r2scan_ev": 3.0}], "vertical_levels": [{"from_charge": "+1", "to_charge": "0", "above_valence_edge_in_hse06_ev": 1.91, "below_conduction_edge_in_hse06_ev": 2.78}, {"from_charge": "−2", "to_charge": "−1", "above_valence_edge_in_hse06_ev": 1.51, "below_conduction_edge_in_hse06_ev": 3.18}], "gained_by_the_glass_itself_in_hse06_ev": 1.95, "gained_by_the_glass_itself_in_r2scan_ev": 1.72, "states_in_hse06": [{"charge": "+1", "unpaired_electrons": 1, "carriers": "on or beside the defect", "lowest_of_the_charges_tried_at_fermi_levels": "below 0.21 eV", "formation_energy_in_r2scan_ev": 5.19, "correction_included_in_hse06_ev": 0.02, "bonds_of_the_added_In": "O at 2.15, O at 2.16, O at 2.19, O at 2.27, O at 2.31, O at 2.43 Å", "atoms_with_most_spin": [{"atom": "O70", "spin": 0.9, "from_the_added_atom_angstrom": 2.4, "bonds": "In at 2.43, La at 2.61, La at 2.67, La at 3.16 Å"}], "other_minima": [{"uncorrected_energy_over_this_in_hse06_ev": -0.45, "unpaired_electrons": 1, "carriers": "some trapped elsewhere in the film"}, {"uncorrected_energy_over_this_in_hse06_ev": 0.85, "unpaired_electrons": 1}], "unpaired_electrons_tried_in_either_method": [1], "starts": {"HSE06": 4, "r²SCAN": 16}, "largest_force_ev_per_angstrom": 0.025, "relaxed_positions_of_atoms_that_moved_over_0.15_angstrom": {"La1": [4.23, 7.84, 5.51], "La2": [9.62, 11.11, 9.75], "La3": [10.7, 8.19, 3.79], "La4": [7.54, 8.73, 5.55], "La5": [1.41, 9.91, 3.98], "La6": [0.84, 8.84, 7.42], "La8": [3.0, 9.18, 10.8], "La9": [10.65, 7.73, 9.64], "La12": [0.83, 1.18, 6.13], "La13": [11.14, 1.07, 3.24], "La14": [6.13, 11.24, 11.23], "La15": [8.29, 11.28, 2.82], "La16": [4.69, 6.05, 11.94], "La17": [8.55, 5.5, 6.82], "La18": [6.77, 2.07, 9.05], "La19": [6.74, 8.46, 8.82], "La20": [10.73, 5.04, 0.53], "La21": [4.77, 8.8, 1.99], "La22": [4.63, 5.6, 8.32], "La23": [10.92, 4.59, 4.13], "La24": [4.56, 12.43, 3.88], "La25": [0.96, 5.08, 6.47], "La26": [11.51, 10.53, 0.86], "La28": [0.82, 12.24, 9.9], "La29": [7.12, 2.29, 4.14], "La30": [8.53, 8.65, 12.53], "La31": [7.38, 6.01, 3.0], "La32": [10.6, 10.98, 6.24], "La33": [9.6, 2.16, 6.56], "La35": [8.11, 5.14, 10.45], "La36": [11.22, 3.79, 9.13], "La37": [4.14, 1.98, 6.77], "La38": [5.33, 2.5, 0.91], "La39": [7.32, 11.85, 6.79], "La40": [9.02, 1.59, 11.98], "La41": [3.77, 4.26, 4.13], "O42": [3.06, 7.81, 3.52], "O43": [6.9, 3.27, 11.3], "O44": [1.49, 1.54, 11.23], "O45": [9.32, 6.68, 11.6], "O46": [6.3, 6.65, 7.02], "O47": [10.99, 4.78, 6.99], "O48": [0.17, 11.68, 5.21], "O49": [8.79, 6.8, 8.73], "O50": [9.72, 5.98, 2.46], "O51": [5.59, 9.53, 6.76], "O52": [8.61, 3.64, 8.5], "O53": [4.64, 3.28, 8.69], "O54": [3.16, 4.09, 11.26], "O55": [3.39, 5.74, 6.21], "O56": [12.64, 6.13, 4.37], "O57": [6.09, 6.25, 10.07], "O58": [1.96, 10.35, 8.89], "O59": [6.83, 2.01, 6.54], "O60": [6.94, 1.27, 1.82], "O61": [2.16, 3.17, 5.61], "O62": [6.07, 7.85, 3.91], "O63": [1.35, 10.72, 11.64], "O64": [4.02, 10.25, 0.14], "O65": [4.94, 9.81, 9.67], "O66": [9.11, 0.75, 4.64], "O67": [3.5, 12.47, 5.89], "O68": [12.58, 8.93, 2.52], "O69": [11.26, 10.05, 8.36], "O70": [4.94, 13.62, 11.37], "O72": [6.28, 6.91, 1.09], "O73": [3.39, 6.89, 9.87], "O75": [9.24, 9.97, 4.67], "O76": [2.38, 1.02, 8.3], "O77": [4.77, 2.29, 4.5], "O78": [1.31, 3.84, 8.75], "O79": [11.68, 1.71, 8.07], "O80": [6.06, 4.14, 2.86], "O81": [6.68, 11.84, 4.53], "O82": [8.03, 12.75, 10.74], "O83": [9.97, 3.58, 11.31], "O84": [0.63, 11.5, 2.27], "O85": [6.54, -1.9, 13.15], "O86": [12.04, 9.26, 5.5], "O87": [11.67, 3.3, 2.19], "O88": [7.77, 9.68, 10.55], "O89": [8.67, 3.92, 4.9], "O90": [9.65, 9.38, 2.01], "O91": [10.14, 12.35, 1.83], "O92": [10.37, 9.15, -0.85], "O93": [3.0, 4.58, 2.06], "O94": [0.56, 6.76, 8.23], "O95": [11.49, 2.55, 5.09], "O96": [3.28, 1.43, 1.72], "O97": [11.06, 12.45, 11.12], "O98": [5.77, 12.54, 8.33], "O99": [9.33, 12.52, 7.84], "O100": [3.23, 7.47, 0.58], "O102": [8.89, 6.95, 5.01], "O103": [11.56, 5.73, 10.37], "O104": [8.32, 9.81, 7.58], "In105": [2.83, 2.48, 9.82]}}, {"charge": "0", "unpaired_electrons": 0, "lowest_of_the_charges_tried_at_fermi_levels": "above 0.21 eV and below 3.70 eV", "formation_energy_in_r2scan_ev": 4.81, "bonds_of_the_added_In": "O at 2.13, O at 2.14, O at 2.17, O at 2.17, O at 2.30 Å", "other_minima": [{"uncorrected_energy_over_this_in_hse06_ev": 0.76, "unpaired_electrons": 0}, {"uncorrected_energy_over_this_in_hse06_ev": 1.31, "unpaired_electrons": 0}], "unpaired_electrons_tried_in_either_method": [0], "starts": {"HSE06": 4, "r²SCAN": 18}, "largest_force_ev_per_angstrom": 0.015, "relaxed_positions_of_atoms_that_moved_over_0.15_angstrom": {"La1": [4.24, 7.85, 5.51], "La2": [9.63, 11.13, 9.76], "La3": [10.7, 8.2, 3.78], "La4": [7.53, 8.81, 5.53], "La5": [1.4, 9.91, 3.98], "La6": [0.85, 8.88, 7.43], "La8": [2.99, 9.16, 10.8], "La9": [10.68, 7.76, 9.65], "La12": [0.79, 1.22, 6.16], "La13": [11.14, 1.07, 3.26], "La14": [6.11, 11.26, 11.22], "La15": [8.27, 11.31, 2.81], "La16": [4.69, 6.04, 11.97], "La17": [8.54, 5.54, 6.8], "La18": [6.73, 2.06, 9.12], "La19": [6.76, 8.49, 8.81], "La20": [10.75, 5.06, 0.53], "La21": [4.77, 8.81, 1.98], "La22": [4.66, 5.61, 8.34], "La23": [10.91, 4.6, 4.14], "La24": [4.53, 12.44, 3.92], "La25": [0.95, 5.11, 6.47], "La26": [11.52, 10.55, 0.87], "La27": [1.46, 5.48, 10.16], "La28": [0.83, 12.28, 9.93], "La29": [7.08, 2.36, 4.12], "La30": [8.52, 8.68, 12.52], "La31": [7.41, 6.08, 3.05], "La32": [10.6, 10.99, 6.24], "La33": [9.54, 2.18, 6.55], "La35": [8.13, 5.16, 10.43], "La36": [11.19, 3.83, 9.06], "La37": [4.08, 2.03, 6.8], "La38": [5.23, 2.27, 0.66], "La39": [7.32, 11.92, 6.76], "La40": [9.05, 1.62, 11.99], "La41": [3.8, 4.28, 4.11], "O42": [3.05, 7.8, 3.53], "O43": [6.94, 3.3, 11.27], "O44": [1.51, 1.52, 11.29], "O45": [9.34, 6.7, 11.6], "O46": [6.3, 6.69, 7.03], "O47": [10.95, 4.84, 6.91], "O48": [0.17, 11.69, 5.22], "O49": [8.81, 6.83, 8.72], "O50": [9.76, 6.0, 2.47], "O51": [5.58, 9.54, 6.76], "O52": [8.59, 3.69, 8.49], "O53": [4.66, 3.3, 8.7], "O54": [3.25, 3.96, 11.29], "O55": [3.4, 5.75, 6.24], "O56": [12.6, 6.18, 4.3], "O57": [6.1, 6.28, 10.08], "O58": [1.96, 10.37, 8.9], "O59": [6.88, 2.03, 6.52], "O60": [6.93, 1.3, 1.8], "O61": [2.14, 3.18, 5.61], "O62": [6.07, 7.91, 3.91], "O63": [1.36, 10.71, 11.65], "O64": [4.02, 10.21, 0.14], "O65": [4.92, 9.79, 9.66], "O66": [9.09, 0.77, 4.64], "O67": [3.46, 12.5, 5.94], "O68": [12.58, 8.94, 2.51], "O69": [11.25, 10.05, 8.36], "O70": [5.14, 13.49, 11.3], "O72": [6.28, 6.92, 1.09], "O73": [3.38, 6.83, 9.92], "O74": [2.68, 9.41, 6.11], "O75": [9.26, 10.01, 4.65], "O76": [2.42, 1.03, 8.4], "O77": [4.75, 2.27, 4.54], "O79": [11.66, 1.71, 8.09], "O80": [6.03, 4.32, 3.17], "O81": [6.66, 11.78, 4.52], "O82": [8.09, 12.75, 10.76], "O83": [9.98, 3.61, 11.32], "O84": [0.63, 11.5, 2.28], "O85": [6.53, -1.88, 13.14], "O86": [12.05, 9.26, 5.5], "O87": [11.67, 3.3, 2.19], "O88": [7.79, 9.7, 10.53], "O89": [8.67, 3.95, 4.89], "O90": [9.65, 9.4, 2.01], "O91": [10.14, 12.37, 1.84], "O92": [10.39, 9.18, -0.85], "O93": [3.0, 4.61, 2.04], "O94": [0.58, 6.82, 8.28], "O95": [11.47, 2.55, 5.1], "O96": [3.21, 1.43, 1.8], "O97": [11.09, 12.47, 11.14], "O98": [5.75, 12.56, 8.29], "O99": [9.35, 12.52, 7.83], "O100": [3.24, 7.46, 0.59], "O102": [8.85, 7.0, 4.99], "O103": [11.57, 5.74, 10.38], "O104": [8.32, 9.85, 7.55], "In105": [3.14, 2.21, 10.03]}}, {"charge": "−1", "unpaired_electrons": 1, "carriers": "some trapped elsewhere in the film", "formation_energy_in_r2scan_ev": 7.83, "correction_included_in_hse06_ev": 0.1, "bonds_of_the_added_In": "O at 2.14, O at 2.17, O at 2.17, O at 2.18, O at 2.27 Å", "atoms_with_most_spin": [{"atom": "La31", "spin": 0.14, "from_the_added_atom_angstrom": 8.1, "bonds": "O at 2.22, O at 2.42, O at 2.43, O at 2.53, O at 2.57 Å"}, {"atom": "La29", "spin": 0.12, "from_the_added_atom_angstrom": 7.1, "bonds": "O at 2.37, O at 2.39, O at 2.39, O at 2.40, O at 2.60, O at 2.65 Å"}], "other_minima": [{"uncorrected_energy_over_this_in_hse06_ev": 0.46, "unpaired_electrons": 1}, {"uncorrected_energy_over_this_in_hse06_ev": 0.84, "unpaired_electrons": 1, "carriers": "on or beside the defect"}], "unpaired_electrons_tried_in_either_method": [1], "starts": {"HSE06": 4, "r²SCAN": 31}, "largest_force_ev_per_angstrom": 0.045, "relaxed_positions_of_atoms_that_moved_over_0.15_angstrom": {"La1": [4.27, 7.78, 5.49], "La2": [9.62, 11.07, 9.7], "La3": [10.69, 8.23, 3.73], "La4": [7.5, 8.91, 5.47], "La5": [1.44, 9.92, 3.95], "La6": [0.88, 8.83, 7.4], "La8": [3.02, 9.15, 10.77], "La9": [10.7, 7.72, 9.65], "La12": [0.87, 1.17, 6.1], "La13": [11.11, 1.09, 3.2], "La14": [6.12, 11.24, 11.17], "La15": [8.25, 11.31, 2.79], "La17": [8.52, 5.56, 6.78], "La18": [6.76, 2.01, 9.05], "La19": [6.76, 8.45, 8.78], "La20": [10.74, 5.03, 0.54], "La21": [4.78, 8.83, 1.97], "La22": [4.67, 5.56, 8.36], "La23": [11.02, 4.6, 4.13], "La24": [4.71, 12.44, 3.77], "La25": [1.01, 5.08, 6.5], "La26": [11.52, 10.56, 0.83], "La28": [0.86, 12.25, 9.85], "La29": [7.1, 2.54, 4.11], "La30": [8.53, 8.66, 12.49], "La31": [7.45, 6.14, 3.04], "La32": [10.66, 10.99, 6.22], "La33": [9.62, 2.2, 6.52], "La35": [8.15, 5.1, 10.44], "La36": [11.26, 3.83, 9.05], "La37": [4.15, 1.98, 6.71], "La38": [5.19, 2.22, 0.53], "La39": [7.42, 11.96, 6.69], "La40": [9.13, 1.62, 11.86], "La41": [3.76, 4.31, 4.13], "O42": [3.06, 7.82, 3.5], "O43": [7.05, 3.12, 11.16], "O44": [1.51, 1.51, 11.21], "O45": [9.34, 6.67, 11.62], "O46": [6.31, 6.6, 7.09], "O47": [11.03, 4.85, 6.91], "O48": [0.18, 11.67, 5.16], "O49": [8.83, 6.8, 8.73], "O50": [9.97, 6.13, 2.52], "O51": [5.55, 9.38, 6.81], "O52": [8.62, 3.67, 8.44], "O53": [4.68, 3.23, 8.66], "O54": [3.28, 3.95, 11.25], "O55": [3.38, 5.75, 6.27], "O57": [6.11, 6.19, 10.12], "O58": [1.99, 10.36, 8.84], "O59": [6.85, 2.05, 6.45], "O61": [2.18, 3.13, 5.65], "O62": [6.08, 7.97, 3.88], "O63": [1.35, 10.69, 11.6], "O64": [4.02, 10.22, 0.11], "O65": [4.94, 9.78, 9.64], "O66": [9.03, 0.79, 4.62], "O67": [3.56, 12.46, 5.84], "O68": [12.6, 8.94, 2.48], "O69": [11.28, 10.03, 8.32], "O70": [5.11, 13.46, 11.2], "O72": [6.25, 6.95, 1.11], "O73": [3.4, 6.84, 9.9], "O74": [2.7, 9.38, 6.06], "O75": [9.33, 10.04, 4.63], "O76": [2.43, 0.99, 8.31], "O77": [4.76, 2.28, 4.44], "O78": [1.19, 3.9, 8.61], "O79": [11.72, 1.71, 8.03], "O80": [6.02, 4.65, 3.84], "O81": [6.64, 11.33, 4.55], "O82": [8.11, 12.67, 10.71], "O83": [10.09, 3.56, 11.21], "O84": [0.59, 11.5, 2.22], "O85": [6.54, -1.91, 13.1], "O86": [12.09, 9.25, 5.48], "O87": [11.76, 3.28, 2.18], "O88": [7.8, 9.64, 10.51], "O89": [8.82, 3.96, 4.96], "O90": [9.64, 9.43, 1.98], "O91": [10.08, 12.42, 1.79], "O92": [10.4, 9.16, -0.87], "O93": [3.16, 4.62, 1.95], "O94": [0.58, 6.8, 8.3], "O95": [11.52, 2.52, 5.06], "O96": [3.2, 1.42, 1.7], "O97": [11.11, 12.44, 11.08], "O98": [5.79, 12.51, 8.19], "O99": [9.39, 12.55, 7.81], "O100": [3.23, 7.48, 0.57], "O103": [11.6, 5.74, 10.4], "O104": [8.3, 9.88, 7.56], "In105": [3.1, 2.22, 9.93]}}, {"charge": "−2", "unpaired_electrons": 0, "carriers": "on or beside the defect", "lowest_of_the_charges_tried_at_fermi_levels": "above 3.70 eV", "formation_energy_in_r2scan_ev": 10.82, "correction_included_in_hse06_ev": 0.25, "bonds_of_the_added_In": "O at 2.20, O at 2.23, O at 2.29, La at 3.35 Å", "other_minima": [{"uncorrected_energy_over_this_in_hse06_ev": 0.32, "unpaired_electrons": 0}, {"uncorrected_energy_over_this_in_hse06_ev": 0.48, "unpaired_electrons": 0, "carriers": "some trapped elsewhere in the film"}], "unpaired_electrons_tried_in_either_method": [0, 2], "starts": {"HSE06": 4, "r²SCAN": 47}, "largest_force_ev_per_angstrom": 0.024, "relaxed_positions_of_atoms_that_moved_over_0.15_angstrom": {"La1": [4.13, 7.95, 5.62], "La2": [9.56, 11.21, 9.77], "La3": [10.7, 8.11, 3.9], "La4": [7.44, 8.88, 5.19], "La5": [1.35, 9.99, 4.01], "La6": [1.01, 8.73, 7.4], "La7": [1.45, 6.73, 2.23], "La8": [2.97, 9.12, 10.84], "La9": [10.42, 7.93, 9.85], "La11": [3.93, 11.07, 7.79], "La12": [0.66, 1.14, 6.28], "La13": [11.03, 1.06, 3.32], "La14": [6.04, 11.32, 11.06], "La15": [8.2, 11.22, 2.72], "La16": [4.84, 6.2, 11.93], "La17": [8.32, 5.55, 6.77], "La18": [6.57, 2.04, 9.13], "La19": [6.73, 8.55, 8.61], "La20": [10.86, 5.06, 0.51], "La21": [4.73, 8.89, 2.04], "La22": [4.54, 5.71, 8.19], "La23": [10.89, 4.6, 4.3], "La25": [1.54, 5.09, 5.85], "La26": [11.57, 10.65, 0.85], "La27": [1.55, 5.28, 10.18], "La28": [0.82, 12.2, 9.87], "La30": [8.27, 8.7, 12.47], "La31": [7.73, 6.23, 2.89], "La33": [9.4, 2.19, 6.6], "La34": [1.67, 3.15, 1.64], "La35": [8.1, 5.11, 10.39], "La36": [11.24, 4.15, 8.79], "La37": [4.18, 2.51, 6.37], "La38": [5.25, 2.28, 0.66], "La40": [9.22, 1.7, 11.82], "La41": [4.46, 4.8, 3.47], "O42": [2.85, 7.9, 3.64], "O43": [7.12, 3.2, 11.3], "O44": [1.38, 1.17, 11.21], "O45": [9.27, 6.64, 11.7], "O46": [6.19, 6.82, 6.99], "O47": [10.6, 4.83, 6.77], "O48": [0.08, 11.68, 5.21], "O49": [8.81, 6.79, 8.73], "O50": [10.02, 5.9, 2.49], "O51": [5.53, 9.57, 6.72], "O52": [8.49, 3.66, 8.45], "O53": [4.98, 3.52, 8.36], "O54": [4.1, 4.4, 13.19], "O55": [3.96, 4.99, 5.78], "O56": [12.35, 6.42, 4.41], "O57": [6.09, 6.3, 9.95], "O58": [1.95, 10.23, 8.92], "O62": [5.83, 7.5, 3.92], "O63": [1.27, 10.59, 11.66], "O64": [3.97, 10.25, 0.11], "O65": [4.85, 9.69, 9.63], "O66": [8.95, 0.83, 4.53], "O67": [4.56, 12.56, 6.02], "O68": [12.38, 8.97, 2.47], "O69": [11.26, 9.81, 8.52], "O70": [5.15, 13.59, 11.14], "O71": [0.81, 4.99, 0.41], "O72": [6.21, 7.12, 1.02], "O73": [3.24, 6.73, 10.13], "O74": [2.59, 9.76, 6.1], "O75": [9.47, 10.1, 4.54], "O76": [2.29, 0.85, 8.28], "O78": [0.96, 4.48, 8.11], "O79": [11.56, 1.9, 8.16], "O80": [6.59, 4.25, 2.53], "O81": [6.63, 11.05, 4.37], "O82": [8.17, 12.75, 10.86], "O83": [10.15, 3.75, 11.16], "O84": [0.55, 11.51, 2.28], "O85": [6.44, -1.82, 12.99], "O86": [12.14, 9.25, 5.63], "O87": [11.68, 3.26, 2.29], "O88": [7.81, 9.71, 10.35], "O89": [8.6, 4.05, 4.85], "O90": [8.61, 8.61, 2.54], "O91": [10.06, 12.4, 1.76], "O92": [10.2, 9.3, -0.56], "O93": [2.17, 4.69, 3.23], "O94": [2.52, 6.96, 7.11], "O95": [11.34, 2.48, 5.2], "O96": [3.18, 1.34, 1.74], "O97": [11.09, 12.46, 11.09], "O98": [6.08, 12.22, 8.67], "O99": [9.3, 12.46, 7.78], "O102": [8.83, 6.99, 5.01], "O103": [11.76, 6.18, 10.31], "O104": [8.32, 9.8, 7.22], "In105": [2.9, 2.22, 10.02]}}]}